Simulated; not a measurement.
{"material": "HfO2 with Sc on 18.8% of the cation sites and compensating vacancies on 4.69% of the O sites, stress-free", "series": ["Fluorite oxides with 6 Sc on cation sites and 3 anion vacancies, in a cell of 32 formula units, stress-free: the host changes", "HfO2 with 6 X on cation sites and 3 anion vacancies, in a cell of 32 formula units, stress-free: the element X changes", "HfO2 with 2n Sc on cation sites and n anion vacancies, in a cell of 32 formula units, stress-free: the number n changes"], "method": "Plane-wave PAW DFT in our DFT code, with static nuclei, in a neutral periodic cell of 32 formula units, Hf26Sc6O61. Structures were searched with the learned potential PET-MAD, which also proposed the steps, and relaxed on r²SCAN+rVV10's forces at the k-point (¼, ¼, ¼). Values in r²SCAN, PBEsol and LDA are each relaxed again in that functional, on its own lattice, and HSE06's are single points on the r²SCAN+rVV10 structures. Energies, gaps and charges are taken on four k-points that include Γ, after a search for lower electronic states, which also tries spin in the main method, and in the others if the gap is narrow. A gap is between the last filled and the first empty level there, a defect's included. The smooth cutoff is centred at 570 eV, or 510 eV in HSE06. The cell's edges are free and its angles held, but for the monoclinic phase's own. The polar phase's long axis is a, its polar and spacer layers alternate along b, and its polar axis is c. Space groups are those of the pure oxides. Each phase was tested for a plateau by relaxing its atoms further, towards 0.001 eV/Å, and then its cell if they moved, and any fall of over 0.5 meV per formula unit was kept. The cations are in one fixed quasi-random arrangement. Coordinations are Hoppe's effective ones, with their weighted bond lengths. PET-MAD tried each compensating vacancy or guest anion on each site in turn, separately in each stress-free phase. With several such vacancies that reaches only a few of their arrangements, so a phase's lowest one may lie several to tens of meV per formula unit under the one that is given. The search for the tetragonal phase leans against forms in which Hf and Zr lose their eighth bond, and of two searches for a sevenfold phase, one that keeps it whole is preferred to one that half collapses. Two cells' levels are lined up by the mean electrostatic potential at their O atoms. There is no vibrational, surface or interface energy.", "known_errors": ["The checks against measurements give mean differences, for r²SCAN+rVV10 unless another method is named. Our marks were set beforehand. A value's is in brackets, and changes between compositions or stresses have to be within 50% of their size, with 80% going the right way.", "The polar phase's lattice constants, against measured ones of HfO2 with Ce, Y or Zr and of ZrO2: 0.6% off on 16 values (mark 1%). This met our marks.", "The HSE06 gap, against a film of Hf0.5Zr0.5O2: 6% too high on 1 value (mark 10%). This met our marks.", "The tetragonal phase's energy over the monoclinic's at 0 K, against the heats of that change in hot HfO2 and ZrO2: 28% too high on 2 values (mark 30%); the change is 98% off. This missed our marks.", "Whether the dopants with which one lab found a high remanent polarisation (Y, La, Sr, Ba, Nd, Sm and Er) favour polar over monoclinic HfO2, at 6.25%, more than those with a low one (Al, Ga, In, Mg, Co and Ni): 42 of 42 pairs go the right way. This met our marks. The order within either group wasn't tested.", "Which way HfO2's phases move with more Y, Sr, Ba, Mg or Ce, against experiment: 5 of 6 go the right way. This met our marks. The wrong one is Mg's.", "Other dopants weren't checked, nor the effects of vacancies or strain.", "VASP's r²SCAN+rVV10 differs by 6% on 23 energies (of 36 meV per formula unit on average).", "In undoped crystals, on 33 energies (of 47 meV per formula unit on average), the differences from the RPA are 6% for r²SCAN+rVV10, 33% for r²SCAN, 13% for PBEsol, 35% for LDA and 50% for HSE06.", "A doped cell's stress-free phases are searched twice, the second time harder. So a lower form may remain.", "Another quasi-random arrangement of the dopants changed 84 energies between phases by 24% on average, and 28 meV per formula unit at most."], "doubts": ["Some of these results are doubtful; see the notes after them."], "energy_over_the_polar_phase_meV_per_formula_unit": {"monoclinic (P2₁/c)": {"r²SCAN+rVV10": -44.7, "r²SCAN": -62.0, "PBEsol": -60.3, "LDA": -45.7, "HSE06": -71.4, "methods_agree_on_the_sign": "yes"}, "antipolar orthorhombic (Pbca)": {"r²SCAN+rVV10": -13.3, "r²SCAN": -10.4, "PBEsol": -9.1, "LDA": -7.9, "HSE06": -6.0, "methods_agree_on_the_sign": "yes"}, "tetragonal (P4₂/nmc)": {"r²SCAN+rVV10": -36.9, "r²SCAN": -31.9, "PBEsol": -35.2, "LDA": -44.2, "HSE06": -31.9, "methods_agree_on_the_sign": "yes"}}, "lowest_of_these": {"r²SCAN+rVV10": "monoclinic", "r²SCAN": "monoclinic", "PBEsol": "monoclinic", "LDA": "monoclinic or tetragonal (within 2 meV)", "HSE06": "monoclinic"}, "r²SCAN+rVV10_over_the_polar_phase_in_two_other_quasi_random_arrangements_searched_once_meV_per_formula_unit": [{"monoclinic": -45.1, "antipolar": -12.4, "tetragonal": -40.8, "Pbcn": 107.6}, {"monoclinic": -39.3, "antipolar": -18.3, "tetragonal": -15.6, "Pbcn": 125.0}], "changes": {"from": "HfO2, stress-free", "the monoclinic (P2₁/c) phase's energy over the polar phase's, in meV per formula unit": {"r²SCAN+rVV10": -0.5, "r²SCAN": -0.3, "PBEsol": 0.5, "LDA": 3.9, "HSE06": -2.1, "methods_agree_on_the_sign": "no"}, "the antipolar orthorhombic (Pbca) phase's energy over the polar phase's, in meV per formula unit": {"r²SCAN+rVV10": 6.5, "r²SCAN": 5.6, "PBEsol": 7.6, "LDA": 10.7, "HSE06": 7.4, "methods_agree_on_the_sign": "yes"}, "the tetragonal (P4₂/nmc) phase's energy over the polar phase's, in meV per formula unit": {"r²SCAN+rVV10": -118.2, "r²SCAN": -114.6, "PBEsol": -110.5, "LDA": -112.5, "HSE06": -109.1, "methods_agree_on_the_sign": "yes"}, "the polar phase's gap, in eV": {"r²SCAN+rVV10": -0.67, "r²SCAN": -0.67, "PBEsol": -0.57, "LDA": -0.47, "HSE06": -0.67, "methods_agree_on_the_sign": "yes"}, "the polar phase's last filled and first empty levels, in eV": {"HSE06": [0.13, -0.54]}}, "phases": {"polar orthorhombic (Pca2₁)": {"search": "PET-MAD relaxed 339 starts, of which 262 kept this phase, and r²SCAN+rVV10 refined 18.", "r²SCAN+rVV10": {"a_b_c_A": [5.166, 5.037, 5.062], "volume_per_cation_site_A3": 32.93, "by_element": {"Sc": {"coordination": 6.2, "bond_A": 2.136, "bader_charge_e": 2.12}, "Hf": {"coordination": 6.5, "bond_A": 2.122, "bader_charge_e": 2.72}, "O": {"coordination": 3.4, "bond_A": 2.126, "bader_charge_e": -1.37}}, "mean_anion_shifts_from_fluorite_A": {"tetragonal_along_a": 0.265, "polar_along_c": 0.194, "antipolar_along_c": 0.191}, "rms_shift_from_the_pure_phase_A": 0.24}, "r²SCAN": {"a_b_c_A": [5.185, 5.049, 5.075]}, "PBEsol": {"a_b_c_A": [5.165, 5.035, 5.059]}, "LDA": {"a_b_c_A": [5.099, 4.993, 5.013]}, "gap_eV": {"r²SCAN+rVV10": 4.31, "r²SCAN": 4.31, "PBEsol": 3.81, "LDA": 3.9, "HSE06": 5.47}, "lowest_sites_found": [{"what": "anion vacancy", "bonded_sites": ["Hf", "Hf", "Sc"], "nearest_dopant_A": 2.2, "nearest_vacancy_A": 3.0}, {"what": "anion vacancy", "bonded_sites": ["Hf", "Hf", "Sc"], "nearest_dopant_A": 2.2, "nearest_vacancy_A": 5.1}, {"what": "anion vacancy", "bonded_sites": ["Hf", "Sc", "Sc"], "nearest_dopant_A": 2.0, "nearest_vacancy_A": 3.0}]}, "monoclinic (P2₁/c)": {"search": "PET-MAD relaxed 211 starts, of which 210 kept this phase, and r²SCAN+rVV10 refined 18.", "r²SCAN+rVV10": {"a_b_c_A": [5.26, 5.12, 5.151], "angles_deg": [90.0, 90.0, 99.5], "volume_per_cation_site_A3": 34.2, "by_element": {"Sc": {"coordination": 6.0, "bond_A": 2.117, "bader_charge_e": 2.11}, "Hf": {"coordination": 6.5, "bond_A": 2.117, "bader_charge_e": 2.71}, "O": {"coordination": 3.4, "bond_A": 2.118, "bader_charge_e": -1.36}}}, "r²SCAN": {"a_b_c_A": [5.279, 5.136, 5.159], "angles_deg": [90.0, 90.0, 99.6]}, "PBEsol": {"a_b_c_A": [5.259, 5.12, 5.15], "angles_deg": [90.0, 90.0, 99.7]}, "LDA": {"a_b_c_A": [5.209, 5.074, 5.109], "angles_deg": [90.0, 90.0, 99.7]}, "gap_eV": {"r²SCAN+rVV10": 4.3, "r²SCAN": 4.37, "PBEsol": 3.88, "LDA": 3.8, "HSE06": 5.49}, "last_filled_and_first_empty_levels'_shifts_from_the_polar_phase_eV": {"HSE06": [-0.1, -0.08]}, "lowest_sites_found": [{"what": "anion vacancy", "bonded_sites": ["Hf", "Hf", "Sc"], "nearest_dopant_A": 2.1, "nearest_vacancy_A": 4.0}, {"what": "anion vacancy", "bonded_sites": ["Hf", "Sc", "Sc"], "nearest_dopant_A": 2.1, "nearest_vacancy_A": 4.0}, {"what": "anion vacancy", "bonded_sites": ["Hf", "Hf", "Sc"], "nearest_dopant_A": 2.1, "nearest_vacancy_A": 5.6}]}, "antipolar orthorhombic (Pbca)": {"search": "PET-MAD relaxed 211 starts, of which 207 kept this phase, and r²SCAN+rVV10 refined 18.", "r²SCAN+rVV10": {"a_b_c_A": [5.171, 5.01, 5.062], "volume_per_cation_site_A3": 32.79, "by_element": {"Sc": {"coordination": 6.0, "bond_A": 2.126, "bader_charge_e": 2.12}, "Hf": {"coordination": 6.6, "bond_A": 2.122, "bader_charge_e": 2.72}, "O": {"coordination": 3.4, "bond_A": 2.123, "bader_charge_e": -1.37}}}, "r²SCAN": {"a_b_c_A": [5.184, 5.024, 5.077]}, "PBEsol": {"a_b_c_A": [5.168, 5.009, 5.059]}, "LDA": {"a_b_c_A": [5.121, 4.968, 5.014]}, "gap_eV": {"r²SCAN+rVV10": 4.26, "r²SCAN": 4.31, "PBEsol": 3.83, "LDA": 3.79, "HSE06": 5.43}, "last_filled_and_first_empty_levels'_shifts_from_the_polar_phase_eV": {"HSE06": [-0.18, -0.22]}, "lowest_sites_found": [{"what": "anion vacancy", "bonded_sites": ["Hf", "Sc", "Sc"], "nearest_dopant_A": 2.0, "nearest_vacancy_A": 3.0}, {"what": "anion vacancy", "bonded_sites": ["Hf", "Hf", "Hf", "Sc"], "nearest_dopant_A": 2.2, "nearest_vacancy_A": 2.9}, {"what": "anion vacancy", "bonded_sites": ["Hf", "Sc", "Sc"], "nearest_dopant_A": 2.0, "nearest_vacancy_A": 2.9}]}, "tetragonal (P4₂/nmc)": {"search": "PET-MAD relaxed 219 starts, of which 213 kept this phase, and r²SCAN+rVV10 refined 18.", "r²SCAN+rVV10": {"a_b_c_A": [5.081, 5.062, 5.066], "volume_per_cation_site_A3": 32.57, "by_element": {"Sc": {"coordination": 6.4, "bond_A": 2.157, "bader_charge_e": 2.12}, "Hf": {"coordination": 6.8, "bond_A": 2.133, "bader_charge_e": 2.73}, "O": {"coordination": 3.6, "bond_A": 2.14, "bader_charge_e": -1.37}}, "rms_shift_from_the_pure_phase_A": 0.4, "share_of_Hf_and_Zr_with_eight_bonds_of_those_that_vacancies_allow": 0.31}, "r²SCAN": {"a_b_c_A": [5.095, 5.074, 5.08]}, "PBEsol": {"a_b_c_A": [5.078, 5.058, 5.062]}, "LDA": {"a_b_c_A": [5.024, 5.014, 5.011]}, "gap_eV": {"r²SCAN+rVV10": 4.73, "r²SCAN": 4.74, "PBEsol": 4.18, "LDA": 4.14, "HSE06": 5.93}, "last_filled_and_first_empty_levels'_shifts_from_the_polar_phase_eV": {"HSE06": [-0.17, 0.29]}, "note": "It's nearer to the cubic phase than to the tetragonal one, and that shift is from the cubic one.", "lowest_sites_found": [{"what": "anion vacancy", "bonded_sites": ["Hf", "Hf", "Hf", "Sc"], "nearest_dopant_A": 2.2, "nearest_vacancy_A": 5.7}, {"what": "anion vacancy", "bonded_sites": ["Hf", "Hf", "Hf", "Sc"], "nearest_dopant_A": 2.2, "nearest_vacancy_A": 5.7}, {"what": "anion vacancy", "bonded_sites": ["Hf", "Hf", "Sc", "Sc"], "nearest_dopant_A": 2.2, "nearest_vacancy_A": 5.7}]}, "non-polar orthorhombic (Pbcn)": {"search": "PET-MAD relaxed 283 starts, of which 233 kept this phase, and r²SCAN+rVV10 refined 18.", "not_found": "In r²SCAN+rVV10 it relaxed to a structure nearer to the tetragonal phase. It ended 0.30 Å rms from the pure tetragonal phase, with 2 atoms over 0.7 Å from its sites, and 16% of the way to the antipolar phase. That end lies at +8.9 meV per formula unit from the polar phase."}}, "r²SCAN+rVV10_structure_of_the_polar_phase": {"cell_A": [[10.332, 0.0, 0.0], [0.0, 10.075, 0.0], [0.0, 0.0, 10.124]], "fractional_positions": {"Sc": "0.0071 0.0118 0.9813; 0.2468 0.5139 0.2533; 0.5070 0.2525 0.2671; 0.5108 0.5160 0.5000; 0.4839 0.7427 0.7487; 0.7202 0.5023 0.2463", "Hf": "0.0170 0.0035 0.4938; 0.9903 0.2328 0.2377; 0.9868 0.2416 0.7410; 0.0186 0.5079 0.9955; 0.9886 0.5010 0.5141; 0.9761 0.7120 0.2640; 0.9822 0.7473 0.7504; 0.2632 0.0212 0.2608; 0.2379 0.0026 0.7544; 0.2492 0.2394 0.9962; 0.2708 0.2375 0.5136; 0.2383 0.5148 0.7409; 0.2658 0.7437 0.9946; 0.2620 0.7456 0.5015; 0.5110 0.0121 0.0066; 0.5233 0.0072 0.5038; 0.4888 0.2490 0.7589; 0.5153 0.5132 0.9944; 0.4824 0.7413 0.2479; 0.7379 0.0063 0.2428; 0.7308 0.0060 0.7533; 0.7668 0.2428 0.9991; 0.7685 0.2396 0.4901; 0.7288 0.5122 0.7480; 0.7682 0.7393 0.0000; 0.7555 0.7407 0.4998", "O": "0.1339 0.0998 0.1271; 0.1300 0.1512 0.3767; 0.1379 0.1305 0.6246; 0.1154 0.1488 0.8717; 0.1232 0.3693 0.1506; 0.0967 0.3848 0.6350; 0.1761 0.4042 0.9037; 0.1254 0.6563 0.1297; 0.1066 0.5889 0.3772; 0.1237 0.6417 0.6223; 0.1165 0.6409 0.8731; 0.1635 0.8920 0.3893; 0.0711 0.9036 0.6655; 0.1716 0.9017 0.9180; 0.3818 0.1478 0.1367; 0.3825 0.1174 0.3913; 0.3892 0.1133 0.6333; 0.3599 0.1056 0.8846; 0.3453 0.3716 0.3755; 0.3330 0.3503 0.6682; 0.4180 0.3447 0.9329; 0.3782 0.6062 0.1212; 0.3565 0.6306 0.3689; 0.3748 0.6094 0.6174; 0.3666 0.6073 0.8704; 0.3158 0.8584 0.1613; 0.4207 0.8604 0.4157; 0.3196 0.8481 0.6648; 0.4282 0.8473 0.9245; 0.6399 0.1450 0.1266; 0.6288 0.1349 0.3762; 0.6417 0.1505 0.6282; 0.6112 0.1413 0.8796; 0.5569 0.4108 0.1648; 0.6513 0.3857 0.4115; 0.5735 0.4065 0.6753; 0.6755 0.4028 0.9182; 0.6290 0.6515 0.1226; 0.6088 0.6464 0.3738; 0.6293 0.6408 0.6219; 0.6221 0.6464 0.8727; 0.5667 0.9136 0.1810; 0.6838 0.9063 0.4225; 0.5697 0.9107 0.6755; 0.6808 0.9126 0.9366; 0.8862 0.1025 0.1166; 0.8775 0.0988 0.3665; 0.8879 0.1095 0.6172; 0.8641 0.1155 0.8645; 0.8333 0.3422 0.1676; 0.9383 0.3388 0.4083; 0.8381 0.3620 0.6494; 0.9310 0.3472 0.9120; 0.8829 0.5957 0.1270; 0.8524 0.5987 0.3791; 0.8767 0.6134 0.6311; 0.8691 0.6030 0.8777; 0.8429 0.8421 0.1776; 0.9326 0.8285 0.4329; 0.8159 0.8445 0.6767; 0.9264 0.8426 0.9207"}}, "notes_on_the_results": {"doubts": ["The cell that is listed as the polar phase is strongly distorted, and lies 29% of the way to the tetragonal phase. The other energies count from it.", "Of two searches for the stress-free polar phase, before any neutral vacancy was added, the less distorted cell was kept, which lay 29% of the way to another phase or variant. The other, at 36%, was 6 meV per formula unit lower in r²SCAN+rVV10.", "The cell that is listed as tetragonal is so only on average. It has distorted with the cell's own period, and only 31% of the Hf and Zr that could have eight bonds keep them. An undistorted tetragonal phase would lie higher."]}, "run_times": ["one phase's search with PET-MAD, and its r²SCAN+rVV10 relaxations in our DFT code, 15 runs (93 atoms): 1,359 to 2,843 s each on 4 vCPUs (AMD EPYC).", "one phase's search with PET-MAD, and its r²SCAN+rVV10 relaxations in our DFT code, 5 runs (93 atoms): 2,224 to 6,537 s each on 8 vCPUs (AMD EPYC).", "tighter r²SCAN+rVV10 relaxations of the phases in our DFT code, 14 runs (93 atoms): 55 to 211 s each on 8 vCPUs (AMD EPYC, Intel Xeon).", "r²SCAN+rVV10 single points in our DFT code, with a search for lower electronic states and Bader charges (93 atoms): 796 s on 16 vCPUs (AMD EPYC).", "the phases, bands and saddle relaxed again in r²SCAN, in our DFT code, with steps from PET-MAD (93 atoms): 813 s on 8 vCPUs (AMD EPYC).", "tighter r²SCAN relaxations of the phases in our DFT code (93 atoms): 496 s on 8 vCPUs (Intel Xeon).", "r²SCAN single points in our DFT code, with a search for lower electronic states (93 atoms): 308 s on 16 vCPUs (AMD EPYC).", "the phases, bands and saddle relaxed again in PBEsol, in our DFT code, with steps from PET-MAD (93 atoms): 611 s on 8 vCPUs (AMD EPYC).", "tighter PBEsol relaxations of the phases in our DFT code (93 atoms): 352 s on 8 vCPUs (Intel Xeon).", "PBEsol single points in our DFT code, with a search for lower electronic states (93 atoms): 67 s on 16 vCPUs (AMD EPYC).", "the phases, bands and saddle relaxed again in LDA, in our DFT code, with steps from PET-MAD (93 atoms): 444 s on 8 vCPUs (AMD EPYC).", "tighter LDA relaxations of the phases in our DFT code (93 atoms): 235 s on 8 vCPUs (AMD EPYC).", "LDA single points in our DFT code, with a search for lower electronic states (93 atoms): 83 s on 16 vCPUs (Intel Xeon).", "HSE06 single points in our DFT code, with a search for lower electronic states (93 atoms): 56 s on one H200.", "r²SCAN+rVV10 single points in our DFT code, with a search for lower electronic states, 2 runs (93 atoms): 245 to 251 s each on 8 vCPUs (AMD EPYC).", "HSE06 single points in our DFT code, with a search for lower electronic states (93 atoms): 14 s on one H100."]}